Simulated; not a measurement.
{"fragment": "CoCl", "formula": "CoCl", "face": "Co(0001)", "about": "Part of a network of reactions for the thermal atomic layer deposition of Co on itself. The slab was cut from the crystal at rev-vdW-DF2's lattice (a = 2.478, c = 4.003 Å), and is 6.0 Å thick, with its lowest 50% of atoms held. It's a magnet in rev-vdW-DF2, with up to 1.7 μB on an atom, and the learned potentials that proposed its structures take no spin. In rev-vdW-DF2's tests of this slab with Cl, CO and an adatom, a finer k-mesh than the energies' moved an energy of adsorption by up to 0.02 eV (1.2%), a wider cell (where the site was the same) by 0.01 eV (0.7%), and more held layers by 0.02 eV (0.9%), where the percentages are of those energies' mean size. r²SCAN+rVV10 makes the clean slab a stronger magnet than rev-vdW-DF2 does (1.80 μB an atom against 1.67), and can stand apart on it: counted from CH₄ and H₂, it puts a C atom 0.67 eV higher, against at most 0.13 on the pure metals without spin.", "method": "Plane-wave PAW DFT. rev-vdW-DF2 made the structures and vibrations, from starts that learned potentials proposed, and r²SCAN+rVV10, optB88-vdW and RPBE are single points on those structures. optB88-vdW is close kin to rev-vdW-DF2, so their agreement shows little, and RPBE has no dispersion, so it binds large fragments too weakly. A star marks what is adsorbed. Each fragment is alone in its cell on a clean face, where a film that grows is crowded and rough. Energies are electronic, with no zero-point energy unless they say so. The slab is Co64, with its lowest 32 atoms held, in a cell of 0.85 nm² by 22.5 Å, with a dipole correction. Its k-mesh is 2×2 shifted for structures and 3×3 shifted for energies, which are extrapolated from a Gaussian smearing of 0.2 eV. Each energy had a search for lower electronic states. rev-vdW-DF2's also tested for a magnet, and the other methods have spin only where it found one. Free molecules and solids were relaxed in rev-vdW-DF2 too, in cells and meshes of their own, and each method has one cutoff for them and the slab. Atoms count as bonded within 1.22 times the sum of their covalent radii plus 0.1 Å, and hollows of different stacking aren't told apart. Wavenumbers are with the slab held still, so by the reduced mass the stretch of a bond to one of its atoms is too low, by up to about half where that atom is much the lighter.", "search": "The learned potential PET-MAD relaxed 40 starts, which were made by docking it at random sites. It then tried 16 changes to the lowest. Another learned potential relaxed 48 more starts. DFT relaxed 5 of the proposed structures.", "known_errors": ["Against 9 binding energies of H, O and small molecules on Ru, Rh and Ir, derived from measurements, the mean absolute error was 0.33 eV (29% of the mean size) in rev-vdW-DF2, 0.49 (43%) in r²SCAN+rVV10, 0.33 (29%) in optB88-vdW and 0.29 (25%) in RPBE. In rev-vdW-DF2, all of them were too strong. RPBE's error is mostly that of NH₃ and two alkanes, which it binds too weakly or not at all. In rev-vdW-DF2, 7 differences between them of over 0.2 eV (0.61 on average) were 25% off, and 100% had the right sign. So rev-vdW-DF2 missed our pass mark (0.2 eV and 25%, with differences under 50% off and 85% right in sign). Trends between faces are barely tested. No measured case had a halogen, a precursor or a large ligand, or was on Mo or a compound.", "In all 26 whole reactions that were checked against tabulated enthalpies (of metal halides, carbonyls and RuO₄), all four methods put the way from the gaseous precursor to the film too far uphill, by a mean 1.6 to 1.9 eV a molecule (47% to 57% of the mean size). Their spread doesn't show this error, and how it's shared among the steps is unknown.", "A random 75 early fragments were searched again, about three times as hard and from another seed. In rev-vdW-DF2 that found a state over 0.1 eV lower (3% of a mean formation energy) in 6 of them, by at most 0.8 eV. The larger ones among them had had about 50 to 65 starts on PET-MAD, where later ones have 112."], "first_starts_that_became_something_else_on_PET-MAD": {"Co* + Cl*": 1}, "formation_energy_eV": {"reaction": "Co(solid) + HCl(g) → CoCl* + 0.5 H2(g)", "rev-vdW-DF2": -0.34, "r²SCAN+rVV10": -0.63, "optB88-vdW": -0.46, "RPBE": -0.27, "range": "0.36 eV, 85% of their mean size (0.29 eV without RPBE)", "signs": "agree"}, "in_rev-vdW-DF2": {"bonded": "Co to 3 Co", "bonds_to_the_slab_Å": {"Co1–Co(s)": [2.27, 2.27, 2.27]}, "own_bonds_Å": {"Co1–Cl2": 2.09}, "bader_charge_e": -0.12, "bader_charges_e": {"Co1": 0.37, "Cl2": -0.49}, "work_function_eV": {"clean": 5.21, "with_it": 6.03}, "d_band_centre_of_the_bonded_atoms_when_clean_eV": -1.39, "moment_of_the_cell_μB": {"clean": 106.89, "with_it": 108.87}, "largest_move_of_a_slab_atom_Å": 0.06, "wavenumbers_cm-1": "27 29 120 120 168 437", "poses_and_their_eV_above_it_on_the_structures_mesh": [["Co to 3 Co", 0.0], ["Co to 4 Co; Cl to 1 Co", 0.04], ["Co to 4 Co; Cl to 1 Co", 0.05], ["Co to 3 Co; Cl to 3 Co", 0.1]], "structure_Å": "Co1 0.00 0.00 1.74; Cl2 0.00 -0.03 3.83; Co(s) -1.28 -0.74 0.02; Co(s) 1.29 -0.74 0.02; Co(s) 0.00 1.49 0.02"}, "run_times": ["a search for a fragment's poses with the learned potential PET-MAD (66 atoms): 84 s on 16 vCPUs (AMD EPYC).", "relaxations with a learned potential, and not DFT (66 atoms): 4 s on one shared H100.", "rev-vdW-DF2 relaxation of a slab, 6 runs (64 to 66 atoms): 82 to 365 s each on 16 vCPUs (AMD EPYC, Intel Xeon).", "rev-vdW-DF2 single point on a slab, with a search for lower electronic states, 4 runs (64 to 66 atoms): 133 to 320 s each on 16 vCPUs (AMD EPYC, Intel Xeon).", "r²SCAN+rVV10 single point on a slab, with a search for lower electronic states, 2 runs (64 to 66 atoms): 241 to 869 s each on 16 vCPUs (AMD EPYC, Intel Xeon).", "optB88-vdW single point on a slab, with a search for lower electronic states, 2 runs (64 to 66 atoms): 153 to 277 s each on 16 vCPUs (AMD EPYC, Intel Xeon).", "RPBE single point on a slab, with a search for lower electronic states, 2 runs (64 to 66 atoms): 124 to 368 s each on 16 vCPUs (AMD EPYC, Intel Xeon).", "rev-vdW-DF2 force constants of an adsorbate by finite differences in the DFT code (66 atoms): 199 s on 16 vCPUs (AMD EPYC)."]}